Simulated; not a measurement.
{"formula": "Ba6Ge5N2", "space_group": "Pmmn", "property": "electric field gradients and quadrupole couplings", "method": {"name": "r²SCAN", "program": "dft", "known_error": "In our tests on 74 crystals, 83 quadrupole couplings of various elements lay typically 10% from the measured ones, and within 25% four times in five, though small ones can be far off."}, "notes": ["The gradients are for atoms at rest. Vzz is the tensor's principal value of largest size. A coupling is the size of eQVzz/h, for the isotope's tabulated quadrupole moment Q (Stone, IAEA, INDC(NDS)-0833, 2021). A site's number counts its element's sites in the structure's order."], "caution": "Some of these results are doubtful; see the notes after them.", "structure": {"origin_choice": 2, "cell": {"a": 4.184, "b": 18.941, "c": 9.666}, "sites": [["Ba", "2a", 0.25, 0.25, 0.2453], ["Ba", "2b", 0.25, 0.75, 0.1556], ["Ba", "4e", 0.25, 0.0669, 0.8872], ["Ba", "4e", 0.25, 0.6105, 0.4645], ["Ge", "2a", 0.25, 0.25, 0.5907], ["Ge", "4e", 0.25, 0.0575, 0.2597], ["Ge", "4e", 0.25, 0.6175, 0.8464], ["N", "4e", 0.25, 0.17, 0.7082]], "relaxed_in": "r²SCAN", "starting_structure": "a calculated one from the Materials Project"}, "values": {"sites": {"Ba1": {"Vzz_1e21_V_per_m2": 11.9, "asymmetry": 0.35, "isotope": "137Ba", "quadrupole_coupling_size_MHz": 68.0, "highest_NQR_line_MHz": 34.7}, "Ba2": {"Vzz_1e21_V_per_m2": 4.68, "asymmetry": 0.67, "isotope": "137Ba", "quadrupole_coupling_size_MHz": 26.7, "highest_NQR_line_MHz": 14.3}, "Ba3": {"Vzz_1e21_V_per_m2": -6.92, "asymmetry": 0.03, "isotope": "137Ba", "quadrupole_coupling_size_MHz": 39.5, "highest_NQR_line_MHz": 19.7}, "Ba4": {"Vzz_1e21_V_per_m2": 9.57, "asymmetry": 0.12, "isotope": "137Ba", "quadrupole_coupling_size_MHz": 54.6, "highest_NQR_line_MHz": 27.4}, "Ge1": {"Vzz_1e21_V_per_m2": 10.8, "asymmetry": 0.97, "isotope": "73Ge", "quadrupole_coupling_size_MHz": 51.0, "highest_NQR_line_MHz": 7.81}, "Ge2": {"Vzz_1e21_V_per_m2": -9.06, "asymmetry": 0.79, "isotope": "73Ge", "quadrupole_coupling_size_MHz": 42.9, "highest_NQR_line_MHz": 6.78}, "Ge3": {"Vzz_1e21_V_per_m2": -9.27, "asymmetry": 0.61, "isotope": "73Ge", "quadrupole_coupling_size_MHz": 43.9, "highest_NQR_line_MHz": 7.1}, "N": {"Vzz_1e21_V_per_m2": -2.58, "asymmetry": 0.65, "Vzz_axis": "at 85° to its shortest bond (to Ge)", "isotope": "14N", "quadrupole_coupling_size_MHz": 1.27, "highest_NQR_line_MHz": 1.16}}}, "ground_state": {"method": "r²SCAN", "program": "dft", "energy_above_hull_meV_per_atom": 0, "magnetic_order": "none"}, "notes_on_the_results": {"notes": ["By Löwdin's projections, N's p orbital along the axis of Vzz holds 1.49 electrons, and the two across it 1.35 each on average. These counts move charge from anions to cations, so they compare only between sites with like neighbours, and to about 0.03 electron. In our tests an imbalance of under 0.2 electron followed the gradient poorly.", "At Ba1, Ba2, Ba3, Ba4, Ge1, Ge2 and Ge3, a coarser mesh of k-points may change the gradient by up to a quarter, or by 0.04 × 10²¹ V/m² where it is small.", "Where the asymmetry is near 1, Vzz's sign and axis say little."]}, "run_times": {"this_property": ["r²SCAN single point with electric field gradients, 2 runs (26 atoms): 19 s (80 k-points) and 29 s (128 k-points) on 16 vCPUs (AMD EPYC).", "r²SCAN single point (26 atoms, 128 k-points): 48 s on 16 vCPUs (AMD EPYC).", "Together these used 26 vCPU-minutes."]}}